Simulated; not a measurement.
{"formula": "Y2NiZn2", "space_group": "C2/m", "property": "relaxed structure and formation energy", "method": {"name": "r²SCAN", "program": "dft", "known_error": "On alloys and other crystals with few anions or none in our tests, it missed measured formation enthalpies by 0.05 eV per atom and volumes by 1.5% on average. Its competing phases and elements may have used any of our builds. Put on one zero, their energies agreed within 0.13 meV per atom in nine of ten, but about one magnetic run in fifty ended in another state."}, "notes": ["A learned potential took the relaxation's first steps, and DFT finished it. No distortion of lower symmetry was looked for, except any that an order of spins or orbitals brings, so the crystal may be unstable against one.", "The hull is built from a list of measured and predicted phases of these elements, in the same method. Most of those were relaxed by a learned potential and then loosely by DFT, which in a few left the potential's cell as it was.", "In our tests the cohesive energies of 22 transition metals missed by 0.4 eV per atom on average, and a compound carries its elements' errors in proportion.", "The states at the Fermi level are averaged over about 0.1 eV.", "A label such as Y1 counts that element's sites, in the structure's order.", "The formation energy is relative to hcp Y (ferromagnetic in r²SCAN, unlike the real metal; the moments lower that metal by about 40 meV per Y atom), ferromagnetic fcc Ni and hcp Zn.", "Our list of phases has no other structure of this formula, so none was compared."], "structure": {"cell": {"a": 10.553, "b": 3.804, "c": 10.85, "beta": 112.07}, "sites": [["Y", "4i", 0.0011, 0, 0.3365], ["Y", "4i", 0.1926, 0, 0.1231], ["Ni", "4i", 0.3027, 0, 0.6819], ["Zn", "4i", 0.3211, 0, 0.4477], ["Zn", "4i", 0.4728, 0, 0.1092]], "relaxed_in": "r²SCAN", "before_relaxation": {"source": "a calculated one from the Alexandria database", "space_group": "C2/m", "cell": {"a": 10.574, "b": 3.828, "c": 10.96, "beta": 111.87}, "sites": [["Y", "4i", 0.0008, 0, 0.335], ["Y", "4i", 0.1936, 0, 0.1238], ["Ni", "4i", 0.3033, 0, 0.6836], ["Zn", "4i", 0.3243, 0, 0.4483], ["Zn", "4i", 0.4714, 0, 0.1084]]}}, "values": {"formation_energy_eV_per_atom": -0.39, "energy_above_hull_meV_per_atom": 36, "cohesive_energy_eV_per_atom": 3.56, "band_gap_eV": 0.0, "states_at_fermi_level_per_eV_per_atom": 0.7, "unenhanced_sommerfeld_coefficient_mJ_per_K2_per_mol_of_atoms": 1.66, "density_g_per_cm3": 6.04, "volume_Å3_per_atom": 20.18, "magnetic_order": "none", "dimensions_of_bonding": 3, "is_polar": false, "nearest_neighbours_Å": {"Ni–Zn": 2.43, "Y–Ni": 2.83}, "neighbours": {"Y1": "3 Ni (2 at 2.87 and 1 at 3.14 Å), 7 Zn at 3.04 to 3.23 Å and 6 Y at 3.56 to 3.80 Å", "Y2": "2 Ni at 2.83 Å, 6 Zn at 2.96 to 3.26 Å and 8 Y at 3.60 to 3.94 Å", "Ni": "4 Zn (2 at 2.43, 1 at 2.59 and 1 at 2.62 Å) and 5 Y (2 at 2.83, 2 at 2.87 and 1 at 3.14 Å)", "Zn1": "3 Ni (2 at 2.43 and 1 at 2.62 Å), 2 Zn at 2.90 Å and 6 Y at 3.05 to 3.26 Å", "Zn2": "1 Ni at 2.59 Å, 1 Zn at 2.64 Å (Ni–Zn–Zn 110°) and 7 Y at 2.96 to 3.12 Å"}, "shortest_distances_of_other_pairs_Å": {"Ni–Ni": 3.8}, "lowest_mixture_of_other_formulas": [{"formula": "Y2Ni2Zn", "space_group": "Immm", "share_of_atoms": 0.5, "formation_energy_eV_per_atom": -0.426, "structure_is_by_analogy": true}, {"formula": "YZn2", "space_group": "Imma", "share_of_atoms": 0.3, "formation_energy_eV_per_atom": -0.453, "structure_is_by_analogy": true}, {"formula": "YZn", "space_group": "Pm-3m", "share_of_atoms": 0.2, "formation_energy_eV_per_atom": -0.385, "structure_is_from": "the Materials Project"}], "energy_above_that_mixture_meV_per_atom": 36}, "notes_on_the_results": {"notes": ["The relaxed crystal is itself among the listed phases, one from Alexandria.", "No lower state came from starting with parallel or opposed spins."]}, "run_times": {"relaxation_and_ground_state": ["The learned potential PET-OMat, first guess at the structure, which DFT may not use (10 atoms): 11 s on 4 vCPUs (AMD EPYC).", "r²SCAN single point, 3 runs (10 atoms): from 20 s (180 k-points, light settings) to 27 s (48 k-points, spin-polarised) on 4 vCPUs (Intel Xeon), summing to 67 s.", "r²SCAN single point, 9 runs: from 10 s (10 atoms, 180 k-points, spin-polarised, light settings) to 31 s (20 atoms, 100 k-points, spin-polarised, light settings) on 16 vCPUs (AMD EPYC), summing to 2.4 min.", "r²SCAN relaxation, 2 runs (10 atoms): 14 s (180 k-points, 6 steps) and 25 s (480 k-points, 5 steps) on 16 vCPUs (AMD EPYC).", "r²SCAN single point with band energies (10 atoms, 240 k-points, bands at 318 k-points): 17 s on 16 vCPUs (AMD EPYC).", "Together these used 58 vCPU-minutes."]}}